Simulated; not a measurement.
{"formula": "Ca3PtZn", "space_group": "P2_1/c", "property": "orbital make-up of the electronic states", "method": {"name": "r²SCAN, with Löwdin's projections of the states", "program": "our DFT code", "known_error": "In our tests on 61 crystals, our DFT code and VASP agreed within 0.05 eV on a centre and 1 point on a share nine times in ten, but another choice of orbitals often changes a share by 10 to 60% of itself, and typically moves a centre by 0.1 eV, or by 0.3 for an early metal's d and 0.7 for a metal's p."}, "notes": ["Our DFT code projects the states on free atoms' orbitals, made orthogonal by Löwdin's method, and our own script averages over energy, so counts and shares are approximate.", "A shell's centre is the mean energy of the middle 80% of its filled states, over all its element's atoms, and its marks are the means around their 10% and 90% points. Its count includes its share of the bonds, so a formally empty shell has one too.", "In our tests against measurement (in arXiv:1505.05245 and arXiv:2007.11150), r²SCAN put the d states of Zn and Cd 1.6 to 3.2 eV too high.", "Energies are from the Fermi level, and states are counted down to −12 eV, or −17 for Zn 3d. A shell may have gaps between its marks, so its centre is a mean and needn't be a level. Weight in a distant band can pull a mark far out, and the centre too.", "Densities of states are of both spins, and are converged to about 5%, except beside narrow peaks and in dips. Those at the Fermi level are averaged over about 0.1 eV, so beside a steep edge they take in its tail.", "The empty d shell of Ca is projected on for the shares, and not for the counts.", "The d shell of Ca is wide enough to take in part of the neighbours' states, so its weight at the Fermi level can be too high.", "These states are calculated without spin–orbit coupling, which would split Pt 5d."], "caution": "Some of these results are doubtful; see the notes after them.", "values": {"filled_shells": {"Pt 5d": {"electrons_per_atom": 9.5, "centre_eV": -3.14, "lower_mark_eV": -3.5, "upper_mark_eV": -2.7}, "Zn 3d": {"electrons_per_atom": 10.0, "centre_eV": -7.3, "lower_mark_eV": -7.4, "upper_mark_eV": -7.2}}, "states_at_the_fermi_level_per_eV_per_atom": 0.62, "mean_states_per_eV_per_atom_in_ranges_from_the_fermi_level": {"−1.5 to 0 eV": 0.44, "−0.3 to 0 eV": 0.64, "0 to 0.3 eV": 0.6, "0 to 1.5 eV": 0.71}, "shares_at_the_fermi_level_percent": {"Ca 3d": 51, "Pt 5d": 4, "the rest": 45}, "states_at_the_fermi_level_per_eV_per_atom_of_its_element": {"Ca 3d": 0.53, "Pt 5d": 0.12, "Zn 3d": 0.005}}, "structure": {"cell": {"a": 6.707, "b": 7.76, "c": 10.273, "beta": 90.19}, "sites": [["Ca", "4e", 0.1778, 0.1425, 0.4124], ["Ca", "4e", 0.2182, 0.5301, 0.6065], ["Ca", "4e", 0.2882, 0.5223, 0.2199], ["Pt", "4e", 0.0513, 0.7211, 0.8512], ["Zn", "4e", 0.4103, 0.7017, 0.9304]], "relaxed_in": "r²SCAN", "starting_structure": "a calculated one from the Alexandria database"}, "ground_state": {"method": "r²SCAN", "program": "our DFT code", "energy_above_hull_meV_per_atom": 68, "magnetic_order": "none"}, "notes_on_the_results": {"notes": ["Within 1.5 eV of the Fermi level the density of states, per eV and atom and averaged over about 0.1 eV, is highest (1.02) at the upper end of that range. Within 1.5 eV of the Fermi level it is lowest (0.30) at −1.35 eV.", "The rest of the states lies in shells that aren't named, such as most elements' outer s, or in no orbital, as between the atoms. At the Fermi level it is so large that the named shells are a poor description. Most metals' empty p shells aren't projected on, so their neighbours' counts and shares take in part of that weight."]}, "run_times": {"this_property": ["Our DFT code, r²SCAN single point with density of states, 2 runs (20 atoms, 120 k-points, 630-point k-mesh for the density of states): 2.0 to 2.5 min each on 16 vCPUs (Intel Xeon).", "Of these, the runs added for the analysis of the shells (methods run: r²SCAN) used 33 vCPU-minutes.", "Of these, the runs added for the analysis of the Fermi level (methods run: r²SCAN) used 39 vCPU-minutes.", "A calculation may also rest on runs that weren't added for it."]}}